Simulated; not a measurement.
{"material": "amorphous C₈₇Si₁₃ at 2.571 g/cm³", "nominal_atomic_percent": {"C": 87.0, "Si": 13.0}, "how_its_cells_were_made": "Learned potentials (NEPs) cooled 6 melts of about 100 atoms (starting temperature 4400 to 5300 K) at 47 to 660 K/ps, at the stated density. Of several coolings of each, the amorphous one of lowest energy was annealed by the learned potential PET-MAD. The amorphous ones were 3 from NEP89. VASP, in r²SCAN+rVV10 without spin, then relaxed each glass's atoms at 0 K. Springs hindered gas molecules from forming while it was hot. The density is an input. So fast a quench leaves far more dangling bonds than a real film has, and the composition may really crystallise or unmix.", "cell": "Number 3 of 3. One cell's values scatter about the glass's.", "atoms_in_the_cell": {"C": 87, "Si": 13}, "structure": {"method": "A learned potential's quench, last relaxed in r²SCAN+rVV10 by our DFT code.", "cubic_cell_side_angstrom": 9.693, "positions_angstrom": {"C": [[9.32, 6.14, 1.9], [8.91, 9.37, 6.4], [6.5, 9.1, 7.29], [7.19, 5.93, 0.79], [4.38, 6.2, 6.7], [5.99, 2.91, 8.85], [4.09, 0.79, 7.79], [5.27, 1.83, 3.28], [0.81, 6.81, 2.57], [6.03, 6.41, 0.01], [6.92, 7.77, 3.46], [1.13, 6.75, 7.79], [1.16, 1.6, 1.01], [8.48, 2.25, 8.41], [3.56, 4.11, 6.18], [5.09, 1.56, 7.03], [3.5, 5.52, 5.81], [0.1, 4.21, 3.42], [2.17, 7.19, 2.08], [6.3, 0.67, 6.84], [5.16, 2.84, 7.78], [3.09, 6.5, 9.31], [3.74, 0.33, 4.6], [7.85, 8.21, 1.27], [2.94, 7.39, 0.88], [8.15, 7.83, 4.08], [7.26, 4.55, 0.7], [9.09, 9.02, 1.52], [7.34, 1.41, 6.15], [5.0, 5.25, 7.57], [6.45, 1.71, 9.55], [6.38, 2.83, 3.8], [6.37, 4.16, 9.33], [4.27, 0.58, 9.19], [7.94, 8.82, 7.32], [8.61, 0.79, 5.7], [3.85, 9.21, 3.34], [4.95, 4.8, 2.94], [8.16, 4.71, 6.17], [1.73, 3.78, 0.14], [8.45, 8.46, 8.56], [1.03, 9.65, 4.04], [0.3, 4.14, 8.0], [4.6, 1.44, 4.54], [3.12, 0.03, 7.1], [9.38, 2.97, 3.81], [1.58, 0.12, 0.9], [9.31, 4.93, 7.02], [2.82, 9.63, 5.69], [7.5, 3.47, 6.24], [2.31, 2.08, 2.03], [1.0, 2.62, 9.66], [0.02, 2.84, 8.6], [1.67, 2.41, 5.64], [1.36, 4.68, 8.78], [8.47, 6.9, 5.09], [6.13, 6.62, 3.67], [1.87, 5.97, 8.65], [6.59, 2.56, 5.33], [5.61, 8.28, 8.1], [5.23, 1.08, 0.52], [7.83, 2.49, 7.12], [8.12, 3.98, 1.64], [5.96, 4.3, 3.76], [4.22, 4.26, 1.78], [1.13, 8.24, 7.72], [2.58, 3.2, 5.84], [6.64, 5.47, 4.32], [6.7, 8.54, 2.23], [0.16, 8.6, 8.87], [9.09, 4.79, 2.25], [6.28, 7.73, 9.15], [5.16, 2.03, 5.63], [7.51, 8.26, 9.55], [0.49, 8.54, 6.3], [2.51, 8.76, 7.95], [7.74, 5.67, 5.22], [0.44, 8.97, 0.46], [1.55, 9.14, 5.33], [7.82, 1.52, 9.49], [5.82, 5.3, 8.72], [4.95, 6.27, 2.91], [4.55, 3.95, 7.19], [8.17, 6.73, 1.34], [9.52, 7.17, 5.97], [2.77, 6.11, 4.76], [0.17, 6.23, 6.94]], "Si": [[0.32, 1.61, 4.8], [7.94, 2.57, 2.79], [4.4, 6.06, 0.99], [2.36, 3.95, 1.89], [4.25, 2.37, 1.7], [3.93, 7.48, 7.84], [3.45, 7.33, 3.48], [2.98, 9.09, 0.04], [9.63, 8.44, 3.21], [2.26, 0.36, 2.72], [8.85, 1.14, 1.35], [5.46, 0.12, 2.29], [1.51, 5.37, 3.65]]}}, "density": {"method": "It's an input.", "g_per_cm3": 2.57}, "pressure": {"method": "The static pressure at that density, in r²SCAN+rVV10 by our DFT code.", "known_error": "It was within 1.5 GPa of VASP's in 19 films. It depends on the quench, and isn't a prediction of a deposited film's stress.", "gpa": 4.4}, "thermal_conductivity": {"method": "Calculated by the harmonic theory of Allen and Feldman, in r²SCAN+rVV10 without spin, by our plane-wave PAW DFT code. That relaxed the cell's atoms again at its volume, to 0.003 eV/Å, and found its force constants by perturbation theory, at 500 eV and the k-point (¼, ¼, ¼). They were interpolated to 4×4×4 wavevectors. The long-ranged forces of the Born charges are left out in this cell, where the filled and empty levels at that k-point, which may be a defect's, lie within 0.5 eV, and the levels there are smeared by 0.05 eV. A mode's diffusivity sums its couplings to the others by the heat flux, and we gave that sum's delta function a Gaussian's standard deviation of 2.4 meV, which is four spacings of the lower half of the modes. The modes have Bose–Einstein statistics, and the structure is frozen at every temperature. Anharmonicity, the long free paths of sound waves, any electrons' heat and a film's interfaces are left out.", "known_error": "It failed its check, and can read far too low. For 17 films of silicon nitride, silicon and carbon at room temperature, it gave a median 0.7 of the measured value, and 0.4 to 1.0 for eight in ten. It told them apart no better than one constant does. Hydrogenated silicon came out at a third of the measured value, and a bulk diamond-like carbon at under a tenth. Three carbon films read 0.8 to 1.5 at room temperature, and 0.4 to 0.9 at 100 K.", "cautions": ["Some of these results are doubtful; see the notes after them."], "at_300_k_w_per_m_k": 1.49, "along_x_y_and_z_at_300_k_w_per_m_k": [1.5, 1.48, 1.5], "by_temperature_w_per_m_k": {"100 K": 0.478, "150 K": 0.812, "200 K": 1.09, "250 K": 1.32, "300 K": 1.49, "400 K": 1.73, "500 K": 1.89, "600 K": 1.98}, "notes_on_the_results": {"cautions": ["In this cell, halving or doubling the Gaussian changes the value at 100 K by 21%."]}}, "notes_on_the_results": {"remarks": ["3 of the 6 melts ended with crystallites or stacked layers, and are left out."]}, "run_times": ["r²SCAN+rVV10 relaxation, perturbation theory and Allen–Feldman sums in our DFT code (100 atoms): 298 s on 16 vCPUs (AMD EPYC)."]}